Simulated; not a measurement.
{"formula": "Ba6Pt3Au", "space_group": "P2_1/m", "property": "orbital make-up of the electronic states", "method": {"name": "r²SCAN, with Löwdin's projections of the states", "program": "our DFT code", "known_error": "In our tests on 61 crystals, our DFT code and VASP agreed within 0.05 eV on a centre and 1 point on a share nine times in ten, but another choice of orbitals often changes a share by 10 to 60% of itself, and typically moves a centre by 0.1 eV, or by 0.3 for an early metal's d and 0.7 for a metal's p."}, "notes": ["Our DFT code projects the states on free atoms' orbitals, made orthogonal by Löwdin's method, and our own script averages over energy, so counts and shares are approximate.", "A shell's centre is the mean energy of the middle 80% of its filled states, over all its element's atoms, and its marks are the means around their 10% and 90% points. Its count includes its share of the bonds, so a formally empty shell has one too.", "Energies are from the Fermi level, and states are counted down to −12 eV, or −17 for Ba 5p. A shell may have gaps between its marks, so its centre is a mean and needn't be a level. Weight in a distant band can pull a mark far out, and the centre too.", "Densities of states are of both spins, and are converged to about 5%, except beside narrow peaks and in dips. Those at the Fermi level are averaged over about 0.1 eV, so beside a steep edge they take in its tail.", "The rest of the states lies in shells that aren't named, such as most elements' outer s, or in no orbital, as between the atoms. Most metals' empty p shells aren't projected on, so their neighbours' counts and shares take in part of that weight.", "The empty d shell of Ba is projected on for the shares, and not for the counts.", "The d shell of Ba is wide enough to take in part of the neighbours' states, so its weight at the Fermi level can be too high.", "These states are calculated without spin–orbit coupling, which would split Au 5d, Ba 5p and Pt 5d."], "values": {"filled_shells": {"Ba 5p": {"electrons_per_atom": 6.0, "centre_eV": -14.12, "lower_mark_eV": -14.5, "upper_mark_eV": -13.9}, "Pt 5d": {"electrons_per_atom": 9.5, "centre_eV": -2.88, "lower_mark_eV": -3.2, "upper_mark_eV": -2.7}, "Au 5d": {"electrons_per_atom": 9.9, "centre_eV": -4.48, "lower_mark_eV": -4.5, "upper_mark_eV": -4.4}}, "states_at_the_fermi_level_per_eV_per_atom": 0.61, "mean_states_per_eV_per_atom_in_ranges_from_the_fermi_level": {"−1.5 to 0 eV": 0.33, "−0.3 to 0 eV": 0.48, "0 to 0.3 eV": 0.65, "0 to 1.5 eV": 0.98}, "shares_at_the_fermi_level_percent": {"Ba 5d": 63, "Pt 5d": 3, "the rest": 34}, "states_at_the_fermi_level_per_eV_per_atom_of_its_element": {"Ba 5d": 0.64, "Pt 5d": 0.054, "Au 5d": 0.029}}, "structure": {"cell": {"a": 13.021, "b": 4.619, "c": 13.23, "beta": 109}, "sites": [["Ba", "2e", 0.04, 0.25, 0.3949], ["Ba", "2e", 0.1038, 0.25, 0.9394], ["Ba", "2e", 0.3798, 0.25, 0.5397], ["Ba", "2e", 0.5748, 0.25, 0.9081], ["Ba", "2e", 0.7127, 0.25, 0.2434], ["Ba", "2e", 0.7739, 0.25, 0.7357], ["Pt", "2e", 0.0595, 0.25, 0.1662], ["Pt", "2e", 0.3423, 0.25, 0.9209], ["Pt", "2e", 0.8014, 0.25, 0.5019], ["Au", "2e", 0.4486, 0.25, 0.3036]], "relaxed_in": "r²SCAN", "starting_structure": "a calculated one from the Alexandria database"}, "ground_state": {"method": "r²SCAN", "program": "our DFT code", "energy_above_hull_meV_per_atom": 18, "magnetic_order": "none"}, "notes_on_the_results": {"notes": ["Within 1.5 eV of the Fermi level the density of states, per eV and atom and averaged over about 0.1 eV, is highest (1.52) at +1.15 eV. Unaveraged, it is under 0.002, as in a gap or a very light band, from about −2.53 to −1.18 eV."]}, "run_times": {"this_property": ["Our DFT code, r²SCAN single point with density of states, 2 runs (20 atoms, 72 k-points, 504-point k-mesh for the density of states): 2.4 min each on 16 vCPUs (AMD EPYC).", "Of these, the runs added for the analysis of the shells (methods run: r²SCAN) used 39 vCPU-minutes.", "Of these, the runs added for the analysis of the Fermi level (methods run: r²SCAN) used 38 vCPU-minutes.", "A calculation may also rest on runs that weren't added for it."]}}